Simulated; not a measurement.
{"formula": "KAg3Cd(CN)6", "space_group": "P312", "property": "electric field gradients and quadrupole couplings", "method": {"name": "r²SCAN", "program": "dft", "known_error": "In our tests on 74 crystals, 83 quadrupole couplings of various elements lay typically 10% from the measured ones, and within 25% four times in five, though small ones can be far off."}, "notes": ["The gradients are for atoms at rest. Vzz is the tensor's principal value of largest size. A coupling is the size of eQVzz/h, for the isotope's tabulated quadrupole moment Q (Stone, IAEA, INDC(NDS)-0833, 2021).", "The remaining notes are on the crystal's structure and ground state.", "The gap in r²SCAN is typically 20 to 30% too narrow, by our tests."], "values": {"sites": {"K": {"Vzz_1e21_V_per_m2": 0.5, "asymmetry": 0.0, "isotope": "39K", "quadrupole_coupling_size_MHz": 0.729, "highest_NQR_line_MHz": 0.364}, "Ag": {"Vzz_1e21_V_per_m2": -33.3, "asymmetry": 0.03}, "Cd": {"Vzz_1e21_V_per_m2": -1.51, "asymmetry": 0.0}, "C": {"Vzz_1e21_V_per_m2": -6.22, "asymmetry": 0.05}, "N": {"Vzz_1e21_V_per_m2": -6.78, "asymmetry": 0.03, "Vzz_axis": "towards a neighbouring C", "isotope": "14N", "quadrupole_coupling_size_MHz": 3.35, "highest_NQR_line_MHz": 2.54}}}, "structure": {"cell": {"a": 6.793, "c": 8.455}, "sites": [["K", "1a", 0, 0, 0], ["Ag", "3k", 0.8264, 0.1736, 0.5], ["Cd", "1c", "1/3", "2/3", 0], ["C", "6l", 0.3383, 0.0227, 0.2892], ["N", "6l", 0.0649, 0.3928, 0.1692]], "relaxed_in": "r²SCAN", "starting_structure": "a calculated one from the Materials Cloud three-dimensional crystals database, as copied in the data set Massive Atomic Diversity"}, "ground_state": {"method": "r²SCAN", "program": "dft", "energy_above_hull_meV_per_atom": 311, "magnetic_order": "none"}, "notes_on_the_results": {"notes": ["Among the atoms of N, Vzz lies along 6 different directions.", "By Löwdin's projections, N's p orbital along the axis of Vzz holds 1.50 electrons, and the two across it 1.20 each on average. These counts move charge from anions to cations, so they compare only between sites with like neighbours, and to about 0.03 electron. In our tests such counts followed large changes of a gradient, but not always those of about 10%."]}, "run_times": {"this_property": ["r²SCAN single point with electric field gradients (17 atoms, 150 k-points): 25 s on 4 vCPUs (Intel Xeon).", "r²SCAN single point (17 atoms, 150 k-points): 44 s on 4 vCPUs (Intel Xeon).", "Together these used 4.6 vCPU-minutes."]}}